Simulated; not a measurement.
{"formula": "CrNiRuAl", "space_group": "F-43m", "property": "Bader charges", "method": {"name": "r²SCAN, with Bader's analysis of the density", "program": "our DFT code", "known_error": "In our tests on over 100 crystals, our DFT code's and VASP's mean charges of an element differed by 0.01 e in the median, and by about 0.3 e at most, in perchlorates, where our DFT code's match a calculation with all the electrons."}, "notes": ["A Bader charge is not an oxidation state: in a salt it's usually smaller, and in an alloy it also counts how the atoms share the space.", "Our own script averages the atoms' charges, and gives any maximum of the density on a bond between two like atoms of a non-metal or metalloid to those atoms.", "Electrons between the atoms, as in an electride, count as an atom's unless the density has a maximum there.", "The remaining notes are on the crystal's structure and ground state.", "r²SCAN puts the magnetic metals Cr, Fe and Co too low in energy beside many of their compounds, so one that has been made can seem unstable, most of all where that element is among its competing phases.", "r²SCAN can give a metal moments that are too large, or that the real one lacks, and can choose the wrong order."], "values": {"mean_charges_e": {"Cr": 0.81, "Ni": -0.83, "Ru": -1.87, "Al": 1.89}, "mean_basin_volumes_Å3": {"Cr": 10.0, "Ni": 14.1, "Ru": 20.7, "Al": 5.7}}, "structure": {"cell": {"a": 5.863}, "sites": [["Cr", "4a", 0, 0, 0], ["Ni", "4c", 0.25, 0.25, 0.25], ["Ru", "4d", 0.75, 0.75, 0.75], ["Al", "4b", 0.5, 0.5, 0.5]], "relaxed_in": "r²SCAN", "starting_structure": "a calculated one from the Open Quantum Materials Database"}, "ground_state": {"method": "r²SCAN", "program": "our DFT code", "energy_above_hull_meV_per_atom": 51, "magnetic_order": "ferromagnetic"}, "run_times": {"this_property": ["Our DFT code, r²SCAN single point with Bader charges (4 atoms, 16×16×16 k-mesh, spin-polarised): 1.7 min on 4 vCPUs (Intel Xeon)."]}}